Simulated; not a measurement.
{"title": "On fluorinated rutile SnO₂(110), with 9.3 F per nm², one Sn atom takes 4 acac in exchange for the surface's halide", "sort": "ligand exchange", "process": "A model of a step in thermal atomic layer etching. Materials and reagents are varied systematically, so this pair needn't be a known or workable etch.", "surface": "fluorinated rutile SnO₂(110), with 9.3 F per nm². The reacting atom is one of the top Sn atoms, chosen for its bonds to F. It starts with 5 O and 1 F as neighbours, of which 1 F is terminal.", "notation": "Each energy is that of its equation's right side less the left, so it's negative where energy is released. What isn't in square brackets is a gas. acac is acetylacetonate.", "series": [{"series": "On fluorides and fluorinated surfaces, a metal atom takes 4 acac in exchange for the surface's halide", "what_changes": "the surface", "here": "fluorinated rutile SnO₂(110), with 9.3 F per nm²"}, {"series": "On fluorinated rutile SnO₂(110), with 9.3 F per nm², one Sn atom takes 4 of an anionic ligand in exchange for the surface's halide", "what_changes": "the ligand", "here": "acac"}, {"series": "On fluorinated rutile SnO₂(110), with 9.3 F per nm², one Sn atom takes one acac after another", "what_changes": "their number", "here": 4}, {"series": "On fluorides and fluorinated surfaces, a metal atom takes as many acac as its valence", "what_changes": "the surface", "here": "fluorinated rutile SnO₂(110), with 9.3 F per nm²"}], "method": {"slab": "The slab was cut from the bulk crystal, with 4 trilayers, of which the lowest 2 are held. Some of the top layer's O were each exchanged for two F, at places that were sought with the learned potential PET-MAD and ranked in r²SCAN+rVV10. Its back has the same ending, which is held too. For this record DFT relaxed all but the 78 held atoms of the slab's 156 (Sn₄₈O₈₄F₂₄), in a periodic cell of 11.71 by 11.71 Å at 70° (1.29 nm²) that is 35 Å high.", "dft": "Plane-wave PAW DFT in our DFT code, with a cutoff of 570 eV (around which the plane waves fade out), the Γ point alone, Gaussian smearing of 0.02 eV and a dipole correction. Each gas is one molecule in a box, at the same cutoff. Structures were converged on r²SCAN+rVV10's own forces, to 0.03 eV/Å unless a doubt says otherwise, by our optimiser, in which a learned potential only chooses the next point. Each energy is then a single point with a search for lower electronic states, magnetic ones included. The values in HSE06-D3(BJ), rev-vdW-DF2, RPBE and ωB97M-V are such single points on r²SCAN+rVV10's structures, and not those methods' own minima or saddles. RPBE has no dispersion term, so can put a state that dispersion binds, as it does a large adsorbed molecule, far too high.", "search": "Each changed surface was searched with the potential PET-MAD-S 1.6, learned from r²SCAN without spin, with D3(BJ) added, in 480 to 768 relaxations from random starts, short hot dynamics, ligands placed anew and hops of anions. Only forms in which every ligand is whole and bonded to the reacting atom, and no other metal atom has moved by over 1.6 Å, were counted. Those counts include a deeper search, from new starts and with more moves of anions, for the surface with 3 acac on its Sn atom and 3 F fewer, the surface with 4 acac on its Sn atom and 4 F fewer and the surface without its Sn atom and 4 F. For the surface with 3 acac on its Sn atom and 3 F fewer, DFT also relaxed a form that was found from another start. The vacancy was also searched without the limit on moves, which gained 0.1 eV at most. More starts were then made from these states' forms and their relatives' (with other ligands, or more or fewer, on this slab or a like one), and most were first relaxed and ranked with a second learned potential. Such a start led DFT to the given form of [the surface with 3 acac on its Sn atom and 3 F fewer] and [the surface with 4 acac on its Sn atom and 4 F fewer]. This record's counts and times leave out that ranking, and the starts that weren't kept. Molecules' shapes and spins were searched with the learned potential OrbMol-v2. DFT relaxed the lowest one or few of each, and its own lowest is given. A lower form may exist."}, "known_errors": ["This sort missed our check against the temperatures at which chlorosilanes and TiCl₄ begin to etch fluoride powders, which tests only an order. Over 17 cases, the energy of an atom's whole removal from one flat face in r²SCAN+rVV10 put 28 of 38 like pairs (74%) in the measured order, where the mark was 75% and chance gives 50%. Those cases rest on seven slabs, and no other ligand or sort of surface was tested.", "A search with twice the effort and another seed led DFT to a form of one of the changed surfaces over 0.1 eV lower in 11 of 46 repeated cases (by up to 1.33 eV). Those repeats were made without any deeper search. On halides, slabs with 1.5 to 2.1 times the atoms changed 12 cases' energies by 0.076 eV on average (2.1% of their mean size), and by at most 0.22. VASP, on the same structures and where it found the same total moments, changed 26 cases' energies by 0.035 eV on average (1.3% of their mean size), and by at most 0.18. A finer k-mesh changed 24 cases' energies by 0.007 eV on average (0.2% of their mean size), and by at most 0.08.", "With two or more ligands on the atom, one search alone can miss a far lower form. ", "Molecules and crystals passed our check of the changes between like cases, against measured or tabulated enthalpies, which include the vibrations that these energies lack. r²SCAN+rVV10's mean errors, with their shares of the enthalpies' mean size, were 0.17 eV (5%) for 19 sublimations of halides, 0.10 eV (9%) for 13 gaseous dimers and adducts, 0.31 eV (33%) for 9 gas reactions that each exchange two to four F for Cl (half of it from InF₃ alone) and 0.33 eV (35%) for 4 reactions that form gaseous acetylacetonates. In the first two groups its values mostly lie above the enthalpies. On r²SCAN+rVV10's structures the four shares were 4, 8, 50 and 52% in HSE06-D3(BJ); 11, 10, 39 and 46% in rev-vdW-DF2; 43, 42, 41 and 53% in RPBE; 4, 5, 35 and 24% in ωB97M-V.", "Energies are electronic ones, extrapolated to no smearing, with no zero-point, thermal or entropy terms and no spin–orbit coupling. They hold for this slab and coverage, and the slab's size wasn't varied for this case.", "These are differences between minima. No barrier was calculated, nor any decomposition of the ligands, and each gas is the one written molecule, though some would condense or form larger ones."], "doubts": ["Binding on this face changes with the number of layers. On the bare slab, split water is bound about 0.1 eV (6%) more weakly than with five or six.", "Some of these results are doubtful; see the notes after them."], "values": [{"quantity": "energy to take up the last ligand from its acid", "definition": "[the surface with 3 acac on its Sn atom and 3 F fewer] + Hacac → [the surface with 4 acac on its Sn atom and 4 F fewer] + HF", "eV": {"r²SCAN+rVV10": 0.87, "HSE06-D3(BJ)": 0.77, "rev-vdW-DF2": 0.95}}, {"quantity": "energy for the atom to leave with its ligands", "definition": "[the surface with 4 acac on its Sn atom and 4 F fewer] → [the surface without its Sn atom and 4 F] + Sn(acac)₄", "eV": {"r²SCAN+rVV10": 4.55, "HSE06-D3(BJ)": 4.79, "rev-vdW-DF2": 3.52}}, {"quantity": "energy for the atom to leave as its plain halide", "definition": "[the starting surface] → [the surface without its Sn atom and 4 F] + SnF₄", "eV": {"r²SCAN+rVV10": 5.96, "HSE06-D3(BJ)": 5.73, "rev-vdW-DF2": 4.69, "RPBE": 2.67, "ωB97M-V": 5.98}, "agreement": "The 4 methods with dispersion agree on the sign, and span 1.29 eV, or 22% of r²SCAN+rVV10's value. RPBE, without dispersion, has the same sign as r²SCAN+rVV10."}, {"quantity": "energy of the whole removal from this site", "definition": "[the starting surface] + 4 Hacac → [the surface without its Sn atom and 4 F] + Sn(acac)₄ + 4 HF", "eV": {"r²SCAN+rVV10": 6.19, "HSE06-D3(BJ)": 6.22, "rev-vdW-DF2": 5.28, "RPBE": 4.82, "ωB97M-V": 6.04}, "agreement": "The 4 methods with dispersion agree on the sign, and span 0.94 eV, or 15% of r²SCAN+rVV10's value. RPBE, without dispersion, has the same sign as r²SCAN+rVV10."}, {"quantity": "energy to take up the last ligand from another reagent", "definition": "[the surface with 3 acac on its Sn atom and 3 F fewer] + Sn(acac)₂ → [the surface with 4 acac on its Sn atom and 4 F fewer] + SnF(acac)", "eV": {"r²SCAN+rVV10": 0.65, "HSE06-D3(BJ)": 0.55, "rev-vdW-DF2": 0.69}}, {"quantity": "energy of the whole removal from this site by that reagent", "definition": "[the starting surface] + 4 Sn(acac)₂ → [the surface without its Sn atom and 4 F] + Sn(acac)₄ + 4 SnF(acac)", "eV": {"r²SCAN+rVV10": 5.27, "HSE06-D3(BJ)": 5.3, "rev-vdW-DF2": 4.23, "RPBE": 2.55, "ωB97M-V": 5.45}, "agreement": "The 4 methods with dispersion agree on the sign, and span 1.22 eV, or 23% of r²SCAN+rVV10's value. RPBE, without dispersion, has the same sign as r²SCAN+rVV10."}], "notes": ["In the search for the surface with 3 acac on its Sn atom and 3 F fewer, the learned potential met a form 0.38 eV below the given one, in which a ligand was no longer bonded to the reacting atom, and which DFT didn't calculate. That form was passed over, so the state may be metastable.", "With 3 acac, 2 of the surface's own O have changed site. That state's energy includes this, on which the methods can differ much.", "With 3 acac, the Sn atom has moved 6.3 Å from its site, and is already partly removed.", "In the search for the surface with 4 acac on its Sn atom and 4 F fewer, the learned potential met a form 0.13 eV below the given one, in which a ligand was no longer bonded to the reacting atom, and which DFT didn't calculate. That form was passed over, so the state may be metastable.", "With 4 acac, 2 of the surface's own O have changed site. That state's energy includes this, on which the methods can differ much.", "With 4 acac, the Sn atom has moved 6.3 Å from its site, and is already partly removed."], "states": {"about": "All of these are r²SCAN+rVV10's, unless a key names another method. An atom's number is its place in the cell, and a bonded neighbour is any atom within about 1.3 times the sum of the covalent radii. A slab's gap and edges are those of the whole thin slab at its k-points, surface states and underside included, so they aren't the material's own. Where a molecule has no bound empty level, its LUMO is a state of its box. The dipole is the whole cell's, and is positive where its positive end is on top. Numbers differ from state to state. Positions are those of the reacting atom, its ligands and their bonded neighbours, or of the atoms around a vacancy, with the vacuum along +z.", "each": [{"state": "the starting surface", "formula": "Sn₄₈O₈₄F₂₄", "bonded_neighbours_Å": {"Sn139": "F151 1.90, O109 2.09, O123 2.09, O131 2.09, O127 2.09, O121 2.09"}, "bonds_that_tie_it_to_the_surface_Å": {"Sn139": [2.09, 2.09, 2.09, 2.09, 2.09]}, "bader_charges_e": {"Sn139": 2.65}, "gap_eV": {"r²SCAN+rVV10": 2.17, "HSE06-D3(BJ)": 3.29}, "band_edges_from_the_vacuum_eV": {"r²SCAN+rVV10": {"highest_filled": -9.93, "lowest_empty": -7.76}, "HSE06-D3(BJ)": {"highest_filled": -10.93, "lowest_empty": -7.64}}, "dipole_e_Å": -0.01, "positions_Å": "O109 7.16 0.92 16.07; O121 9.24 0.74 18.04; O123 6.62 -1.09 18.04; O127 5.08 1.10 18.04; O131 7.70 2.94 18.04; Sn139 7.16 0.92 18.15; F151 7.16 0.92 20.05"}, {"state": "the surface with 3 acac on its Sn atom and 3 F fewer", "formula": "Sn₄₈C₁₅H₂₁O₉₀F₂₁", "other_starts_relaxed_by_dft_lie_higher_by_eV": [0.64, 1.11, 1.21, 1.37, 1.37, 1.37, 1.47, 1.49], "bonded_neighbours_Å": {"Sn139": "O123 2.01, O168 2.01, O160 2.04, O182 2.05, O188 2.06, F152 2.08"}, "bonds_that_tie_it_to_the_surface_Å": {"Sn139": [2.01, 2.08]}, "ligands'_bonds_to_metal_atoms_Å": ["acac: O154–Sn140 2.16, O160–Sn139 2.04", "acac: O168–Sn139 2.01, O174–Sn144 2.07", "acac: O182–Sn139 2.05, O188–Sn139 2.06"], "rise_from_its_starting_place_Å": 2.97, "bader_charges_e": {"Sn139": 2.69, "O154": -1.22, "O160": -1.26, "O168": -1.24, "O174": -1.24, "O182": -1.23, "O188": -1.23, "sum over the ligands": -1.79}, "gap_eV": {"r²SCAN+rVV10": 1.78, "HSE06-D3(BJ)": 2.51}, "dipole_e_Å": 2.87}, {"state": "the surface with 4 acac on its Sn atom and 4 F fewer", "formula": "Sn₄₈C₂₀H₂₈O₉₂F₂₀", "other_starts_relaxed_by_dft_lie_higher_by_eV": [1.63, 1.72, 2.11, 2.12, 2.24, 2.25], "bonds_that_tie_it_to_the_surface_Å": {"Sn139": [2.04, 2.11]}, "ligands'_bonds_to_metal_atoms_Å": ["acac: O153–Sn139 2.03, O159–Sn140 2.14", "acac: O167–Sn144 2.06, O173–Sn139 2.04", "acac: O181–Sn139 2.02", "acac: O195–Sn142 2.06, O201–Sn139 2.01"], "rise_from_its_starting_place_Å": 2.99, "bader_charges_e": {"Sn139": 2.71, "O153": -1.27, "O159": -1.22, "O167": -1.24, "O173": -1.24, "O181": -1.25, "O187": -1.21, "O195": -1.25, "O201": -1.26, "sum over the ligands": -2.54}, "gap_eV": {"r²SCAN+rVV10": 0.95, "HSE06-D3(BJ)": 1.9}, "band_edges_from_the_vacuum_eV": {"r²SCAN+rVV10": {"highest_filled": -5.35, "lowest_empty": -4.41}, "HSE06-D3(BJ)": {"highest_filled": -6.11, "lowest_empty": -4.21}}, "dipole_e_Å": 2.39, "positions_Å": "O123 6.59 -3.84 19.36; Sn139 7.14 -4.66 21.14; Sn140 4.49 -0.80 18.18; Sn142 11.06 -4.66 18.13; Sn144 5.64 -8.18 18.07; F151 8.17 -6.19 20.10; O153 6.00 -3.16 21.87; C154 5.73 -2.36 22.84; C155 6.19 -2.69 24.23; C156 4.95 -1.24 22.61; C157 4.46 -0.78 21.36; C158 3.47 0.34 21.39; O159 4.83 -1.26 20.25; H160 6.30 -1.79 24.83; H161 5.43 -3.32 24.71; H162 7.12 -3.26 24.21; H163 4.65 -0.67 23.48; H164 3.21 0.63 22.41; H165 3.88 1.19 20.85; H166 2.57 0.02 20.86; O167 5.64 -8.51 20.11; C168 4.58 -8.68 20.81; C169 3.73 -9.88 20.60; C170 4.22 -7.74 21.79; C171 4.78 -6.48 21.93; C172 4.37 -5.59 23.05; O173 5.64 -6.04 21.07; H174 4.33 -10.75 20.32; H175 3.11 -10.10 21.46; H176 3.07 -9.68 19.74; H177 3.41 -8.00 22.46; H178 3.57 -6.03 23.65; H179 5.24 -5.40 23.68; H180 4.04 -4.63 22.65; O181 7.67 -5.36 22.96; C182 8.49 -6.35 23.28; C183 8.14 -7.71 22.77; C184 9.56 -6.15 24.11; C185 9.97 -4.90 24.71; C186 11.32 -4.93 25.40; O187 9.31 -3.86 24.70; H188 7.11 -7.95 23.06; H189 8.18 -7.75 21.68; H190 8.81 -8.47 23.18; H191 10.17 -7.02 24.33; H192 12.10 -5.20 24.69; H193 11.53 -3.95 25.83; H194 11.32 -5.69 26.19; O195 11.22 -4.97 20.16; C196 11.69 -4.31 21.16; C197 12.94 -4.86 21.76; C198 11.05 -3.22 21.74; C199 9.69 -2.97 21.63; C200 9.08 -1.81 22.34; O201 8.94 -3.78 20.97; H202 12.69 -5.83 22.19; H203 13.69 -5.03 20.99; H204 13.34 -4.21 22.53; H205 11.61 -2.60 22.42; H206 9.76 -0.96 22.34; H207 8.14 -1.52 21.86; H208 8.90 -2.10 23.38"}, {"state": "Hacac", "formula": "C₅H₈O₂", "bonded_neighbours_Å": {"H1": "O8 1.03"}, "bader_charges_e": {"H1": 0.65, "O8": -1.2}}, {"state": "HF", "formula": "HF", "bonded_neighbours_Å": {"H1": "F2 0.92"}, "bader_charges_e": {"H1": 0.72, "F2": -0.72}}, {"state": "the surface without its Sn atom and 4 F", "formula": "Sn₄₇O₈₄F₂₀", "other_starts_relaxed_by_dft_lie_higher_by_eV": [0.21, 0.46], "bonded_neighbours_Å": {"O109": "Sn85 1.97, Sn90 1.98", "O121": "Sn135 1.94, Sn143 1.95", "O131": "Sn136 1.94, Sn143 1.95", "O123": "Sn139 1.95, Sn133 1.95", "O127": "Sn139 1.95, Sn134 1.95", "Sn139": "O123 1.95, O127 1.95, O110 2.01, O126 2.16, O129 2.16", "Sn143": "O131 1.95, O121 1.95, O111 2.01, O122 2.11, O132 2.11", "Sn133": "O123 1.95, O128 2.04, O117 2.05, O115 2.06, F144 2.09, F149 2.15"}, "gap_eV": {"r²SCAN+rVV10": 1.68, "HSE06-D3(BJ)": 2.74}, "dipole_e_Å": 1.01, "positions_Å": "O109 7.17 0.92 16.01; O121 9.44 0.78 18.42; O123 6.51 -1.29 18.44; O127 4.86 1.07 18.44; O131 7.81 3.11 18.42; Sn133 7.75 -2.73 18.02; Sn139 4.66 -0.83 18.03; Sn143 9.67 2.67 18.02"}, {"state": "Sn(acac)₄", "formula": "SnC₂₀H₂₈O₈", "other_starts_relaxed_by_dft_lie_higher_by_eV": [0.04], "bonded_neighbours_Å": {"Sn1": "8 O at 2.16 to 2.19"}, "bader_charges_e": {"Sn1": 2.68, "O2": -1.21, "O8": -1.23, "O16": -1.23, "O22": -1.21, "O30": -1.23, "O36": -1.21, "O44": -1.21, "O50": -1.23}, "homo_lumo_gap_eV": {"r²SCAN+rVV10": 3.53, "HSE06-D3(BJ)": 4.36}, "positions_Å": "Sn1 11.54 10.55 9.52; O2 10.97 12.39 8.54; C3 9.87 12.74 8.02; C4 9.65 14.22 7.93; C5 8.90 11.85 7.54; C6 9.09 10.47 7.52; C7 8.08 9.58 6.86; O8 10.10 9.87 8.01; H9 10.52 14.69 7.48; H10 9.56 14.62 8.95; H11 8.75 14.47 7.37; H12 8.01 12.26 7.09; H13 7.25 10.13 6.42; H14 7.70 8.88 7.61; H15 8.57 8.98 6.09; O16 9.68 11.13 10.52; C17 8.60 10.47 10.69; C18 7.39 11.30 11.00; C19 8.50 9.08 10.63; C20 9.62 8.26 10.46; C21 9.46 6.76 10.49; O22 10.81 8.66 10.30; H23 6.51 10.70 11.18; H24 7.21 11.99 10.17; H25 7.60 11.92 11.88; H26 7.54 8.62 10.79; H27 8.45 6.46 10.76; H28 10.17 6.34 11.20; H29 9.71 6.37 9.51; O30 13.31 11.56 8.75; C31 14.44 11.09 8.41; C32 15.56 12.09 8.36; C33 14.68 9.75 8.08; C34 13.65 8.81 8.00; C35 13.96 7.41 7.55; O36 12.43 9.03 8.25; H37 16.50 11.65 8.03; H38 15.69 12.52 9.35; H39 15.28 12.90 7.69; H40 15.68 9.45 7.82; H41 13.75 6.73 8.38; H42 14.99 7.28 7.23; H43 13.28 7.14 6.74; O44 11.93 12.09 10.98; C45 13.00 12.38 11.59; C46 13.08 13.79 12.09; C47 14.06 11.50 11.82; C48 14.00 10.15 11.45; C49 15.11 9.21 11.84; O50 13.05 9.62 10.79; H51 13.10 14.47 11.23; H52 13.96 13.97 12.71; H53 12.18 14.03 12.66; H54 14.92 11.85 12.38; H55 15.88 9.70 12.43; H56 15.55 8.79 10.93; H57 14.68 8.38 12.41"}, {"state": "SnF₄", "formula": "SnF₄", "bonded_neighbours_Å": {"Sn1": "F5 1.88, F4 1.88, F2 1.88, F3 1.88"}, "bader_charges_e": {"Sn1": 2.72, "F5": -0.68}}, {"state": "Sn(acac)₂", "formula": "SnC₁₀H₁₄O₄", "bonded_neighbours_Å": {"Sn1": "O8 2.15, O22 2.15, O2 2.26, O16 2.26"}, "bader_charges_e": {"Sn1": 1.45, "O22": -1.25}}, {"state": "SnF(acac)", "formula": "SnC₅H₇O₂F", "bonded_neighbours_Å": {"Sn1": "F2 1.96, O9 2.13, O3 2.13"}, "bader_charges_e": {"Sn1": 1.44, "F2": -0.76, "O9": -1.25}}]}, "notes_on_the_results": {"doubts": ["In the surface with 3 acac on its Sn atom and 3 F fewer the ligands come within 2.7 Å of their periodic images, so its energy is that of a crowded layer.", "In the surface with 4 acac on its Sn atom and 4 F fewer the ligands come within 2.4 Å of their periodic images, so its energy is that of a crowded layer."]}, "run_times": ["r²SCAN+rVV10 relaxation in our DFT code, with the learned potential PET-MAD choosing the steps, 22 runs (151 to 208 atoms): 72 to 1,064 s each on 16 vCPUs (AMD EPYC, AMD EPYC 9755, Intel Xeon, Intel Xeon 6975P-C).", "r²SCAN+rVV10 single point in our DFT code, with a search for lower electronic states, 22 runs (151 to 208 atoms): 98 to 465 s each on 16 vCPUs (AMD EPYC, AMD EPYC 9755, Intel Xeon).", "search for low forms with the learned potential PET-MAD and D3(BJ), 11 runs (151 to 208 atoms): 1,697 to 8,652 s each on 16 vCPUs (AMD EPYC, Intel Xeon).", "search for low forms with the learned potential PET-MAD and D3(BJ) (156 atoms): 2,001 s on 32 vCPUs (Intel Xeon).", "rev-vdW-DF2 single point in our DFT code, with a search for lower electronic states, 5 runs (151 to 208 atoms): 67 to 214 s each on 16 vCPUs (AMD EPYC, AMD EPYC 9755, Intel Xeon).", "RPBE single point in our DFT code, with a search for lower electronic states, 5 runs (151 to 208 atoms): 55 to 167 s each on 16 vCPUs (AMD EPYC, AMD EPYC 9755, Intel Xeon).", "HSE06-D3(BJ) single point in our DFT code, with a search for lower electronic states (156 atoms): 15 s on one H200.", "ωB97M-V single point in our DFT code, with a search for lower electronic states (156 atoms): 35 s on one H200.", "HSE06-D3(BJ) single point in our DFT code, with a search for lower electronic states, 2 runs (195 to 208 atoms): 21 to 24 s each on one H100.", "ωB97M-V single point in our DFT code, with a search for lower electronic states (195 atoms): 61 s on one H100.", "search for a molecule's low forms with the learned potential OrbMol-v2, 6 runs (2 to 57 atoms): 13 to 932 s each on 8 vCPUs (AMD EPYC).", "r²SCAN+rVV10 relaxation of a molecule in our DFT code, with the learned potential OrbMol-v2 choosing the steps, 7 runs (2 to 57 atoms): 12 to 823 s each on 16 vCPUs (AMD EPYC).", "r²SCAN+rVV10 single point of a molecule in our DFT code, with a search for lower electronic states, 4 runs (2 to 16 atoms): 32 to 53 s each on 8 vCPUs (AMD EPYC).", "rev-vdW-DF2 single point of a molecule in our DFT code, with a search for lower electronic states, 4 runs (2 to 16 atoms): 18 to 34 s each on 8 vCPUs (AMD EPYC).", "RPBE single point of a molecule in our DFT code, with a search for lower electronic states, 4 runs (2 to 16 atoms): 9 to 20 s each on 8 vCPUs (AMD EPYC).", "HSE06-D3(BJ) single point of a molecule in our DFT code, with a search for lower electronic states, 4 runs (5 to 29 atoms): 10 to 19 s each on one H200.", "ωB97M-V single point of a molecule in our DFT code, with a search for lower electronic states, 4 runs (5 to 29 atoms): 13 to 29 s each on one H200.", "HSE06-D3(BJ) single point of a molecule in our DFT code, with a search for lower electronic states (2 atoms): 19 s on 8 vCPUs (AMD EPYC).", "ωB97M-V single point of a molecule in our DFT code, with a search for lower electronic states (2 atoms): 66 s on 8 vCPUs (AMD EPYC).", "HSE06-D3(BJ) single point in our DFT code, with a search for lower electronic states, 2 runs (151 atoms): 732 to 964 s each on 16 vCPUs (AMD EPYC, Intel Xeon).", "ωB97M-V single point in our DFT code, with a search for lower electronic states, 2 runs (151 atoms): 1,204 to 1,850 s each on 16 vCPUs (AMD EPYC, Intel Xeon).", "r²SCAN+rVV10 single point of a molecule in our DFT code, with a search for lower electronic states, 3 runs (29 to 57 atoms): 47 to 157 s each on 16 vCPUs (AMD EPYC, Intel Xeon).", "rev-vdW-DF2 single point of a molecule in our DFT code, with a search for lower electronic states, 2 runs (29 to 57 atoms): 32 to 71 s each on 16 vCPUs (AMD EPYC, Intel Xeon).", "RPBE single point of a molecule in our DFT code, with a search for lower electronic states, 2 runs (29 to 57 atoms): 17 to 28 s each on 16 vCPUs (AMD EPYC).", "HSE06-D3(BJ) single point of a molecule in our DFT code, with a search for lower electronic states (57 atoms): 397 s on 16 vCPUs (AMD EPYC 9755).", "a run of our DFT code that needed more memory (57 atoms): 166 s on 16 vCPUs (AMD EPYC 9755).", "ωB97M-V single point of a molecule in our DFT code, with a search for lower electronic states (57 atoms): 333 s on 32 vCPUs (Intel Xeon)."]}